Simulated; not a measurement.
{"formula": "Li2AgAsI6", "space_group": "R3", "property": "electric field gradients and quadrupole couplings", "method": {"name": "r²SCAN+rVV10", "program": "dft", "known_error": "In our tests on 74 crystals, 83 quadrupole couplings of various elements lay typically 10% from the measured ones, and within 25% four times in five, though small ones can be far off."}, "notes": ["The gradients are for atoms at rest. Vzz is the tensor's principal value of largest size. A coupling is the size of eQVzz/h, for the isotope's tabulated quadrupole moment Q (Stone, IAEA, INDC(NDS)-0833, 2021). A site's number counts its element's sites in the structure's order.", "Spin–orbit coupling is left out, which can move the gradients at and beside I. In our tests it moved some heavy elements' by next to nothing, and Bi's in Bi₂Se₃ by over half.", "The remaining notes are on the crystal's structure and ground state.", "r²SCAN+rVV10 puts Cu's and Ag's filled d levels too high, so such a compound's gap is typically 1 to 2 eV too narrow, and can close."], "values": {"sites": {"Li1": {"Vzz_1e21_V_per_m2": 0.006, "asymmetry": 0.0, "isotope": "7Li", "quadrupole_coupling_size_MHz": 0.0056, "highest_NQR_line_MHz": 0.0028}, "Li2": {"Vzz_1e21_V_per_m2": 0.0}, "Ag": {"Vzz_1e21_V_per_m2": -0.194, "asymmetry": 0.0}, "As": {"Vzz_1e21_V_per_m2": 0.56, "asymmetry": 0.0, "isotope": "75As", "quadrupole_coupling_size_MHz": 4.23, "highest_NQR_line_MHz": 2.12}, "I1": {"Vzz_1e21_V_per_m2": 45.5, "asymmetry": 0.39, "Vzz_axis": "towards a neighbouring As", "isotope": "127I", "quadrupole_coupling_size_MHz": 757, "highest_NQR_line_MHz": 221}, "I2": {"Vzz_1e21_V_per_m2": 46.4, "asymmetry": 0.33, "Vzz_axis": "towards a neighbouring As", "isotope": "127I", "quadrupole_coupling_size_MHz": 772, "highest_NQR_line_MHz": 227}}}, "structure": {"cell": {"a": 7.321, "c": 20.223}, "sites": [["Li", "3a", 0, 0, 0], ["Li", "3a", 0, 0, 0.4903], ["Ag", "3a", 0, 0, 0.1821], ["As", "3a", 0, 0, 0.6731], ["I", "9b", 0.0081, 0.6903, 0.5875], ["I", "9b", 0.0158, 0.335, 0.7524]], "relaxed_in": "r²SCAN+rVV10", "starting_structure": "a calculated one from the Alexandria database"}, "ground_state": {"method": "r²SCAN+rVV10", "program": "dft", "energy_above_hull_meV_per_atom": 30, "magnetic_order": "none"}, "notes_on_the_results": {"notes": ["By Löwdin's projections, I1's p orbital along the axis of Vzz holds 1.55 electrons, and the two across it 1.90 each on average; I2's p orbital along the axis of Vzz holds 1.56 electrons, and the two across it 1.91 each on average. These counts move charge from anions to cations, so they compare only between sites with like neighbours, and to about 0.03 electron. In our tests such counts followed large changes of a gradient, but not always those of about 10%.", "At Li2, Vzz is under 0.005 in size, and is counted as zero."]}, "run_times": {"this_property": ["r²SCAN+rVV10 single point with electric field gradients (10 atoms, 5×5×5 k-mesh): 52 s on 4 vCPUs (Intel Xeon).", "r²SCAN+rVV10 single point (10 atoms, 5×5×5 k-mesh): 62 s on 4 vCPUs (Intel Xeon).", "Together these used 7.6 vCPU-minutes."]}}